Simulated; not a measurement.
{"formula": "HfNiP2", "space_group": "P4/nmm", "property": "band gap", "method": {"name": "HSE06, without phonons or spin–orbit coupling", "program": "dft", "known_error": "In our tests HSE06 closed several narrow gaps, of up to 0.3 eV, and an optical one of 0.75 eV. A zero can also be false where the real crystal has a lower symmetry."}, "structure": {"origin_choice": 2, "cell": {"a": 3.579, "c": 8.831}, "sites": [["Hf", "2c", 0.25, 0.25, 0.2697], ["Ni", "2a", 0.75, 0.25, 0], ["P", "2b", 0.75, 0.25, 0.5], ["P", "2c", 0.25, 0.25, 0.8426]], "relaxed_in": "r²SCAN", "starting_structure": "a calculated one from the Alexandria database"}, "values": {"band_gap_eV": 0.0}, "ground_state": {"method": "r²SCAN", "program": "dft", "energy_above_hull_meV_per_atom": 48, "band_gap_eV": 0.0, "band_gap_with_spin_orbit_eV": 0.0, "magnetic_order": "none"}, "run_times": {"this_property": ["HSE06 single point with band energies (8 atoms, 128 k-points, bands at 2 k-points): 19 s on 16 vCPUs (AMD EPYC)."]}}